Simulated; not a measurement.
{"formula": "Zr2Rh3Si", "space_group": "R-3m", "property": "relaxed structure and formation energy", "method": {"name": "r²SCAN", "program": "dft", "known_error": "On alloys and other crystals with few anions or none in our tests, it missed measured formation enthalpies by 0.05 eV per atom and volumes by 1.5% on average. Its competing phases and elements may have used any of our builds. Put on one zero, their energies agreed within 0.13 meV per atom in nine of ten, but about one magnetic run in fifty ended in another state."}, "notes": ["A learned potential took the relaxation's first steps, and DFT finished it. No distortion of lower symmetry was looked for, except any that an order of spins or orbitals brings, so the crystal may be unstable against one.", "The hull is built from a list of measured and predicted phases of these elements, in the same method. Most of those were relaxed by a learned potential and then loosely by DFT, which in a few left the potential's cell as it was.", "In our tests the cohesive energies of 22 transition metals missed by 0.4 eV per atom on average, and a compound carries its elements' errors in proportion.", "The states at the Fermi level are averaged over about 0.1 eV.", "The formation energy is relative to ω-Zr (lower in r²SCAN than its usual form), fcc Rh and diamond Si.", "Our list of phases has no other structure of this formula, so none was compared."], "structure": {"cell": {"a": 5.322, "c": 11.651}, "sites": [["Zr", "6c", 0, 0, 0.3732], ["Rh", "9d", 0.5, 0, 0.5], ["Si", "3a", 0, 0, 0]], "relaxed_in": "r²SCAN", "before_relaxation": {"source": "a calculated one from the Alexandria database", "space_group": "R-3m", "cell": {"a": 5.358, "c": 11.734}, "sites": [["Zr", "6c", 0, 0, 0.374], ["Rh", "9d", 0.5, 0, 0.5], ["Si", "3a", 0, 0, 0]]}}, "values": {"formation_energy_eV_per_atom": -0.935, "energy_above_hull_meV_per_atom": 80, "cohesive_energy_eV_per_atom": 6.33, "band_gap_eV": 0.0, "states_at_fermi_level_per_eV_per_atom": 0.52, "unenhanced_sommerfeld_coefficient_mJ_per_K2_per_mol_of_atoms": 1.23, "density_g_per_cm3": 9.05, "volume_Å3_per_atom": 15.88, "magnetic_order": "none", "dimensions_of_bonding": 3, "is_polar": false, "nearest_neighbours_Å": {"Rh–Si": 2.48, "Zr–Rh": 2.86}, "neighbours": {"Zr": "9 Rh (3 at 2.86 and 6 at 3.04 Å), 4 Zr (1 at 2.95 and 3 at 3.21 Å) and 3 Si at 3.11 Å", "Rh": "2 Si at 2.48 Å, 4 Rh at 2.66 Å and 6 Zr (2 at 2.86 and 4 at 3.04 Å) [icosahedron]", "Si": "6 Rh at 2.48 Å and 6 Zr at 3.11 Å [icosahedron]"}, "lowest_mixture_of_other_formulas": [{"formula": "ZrRhSi", "space_group": "Pnma", "share_of_atoms": 0.375, "formation_energy_eV_per_atom": -1.159, "structure_is_by_analogy": true}, {"formula": "Zr2Rh5Si", "space_group": "Pbam", "share_of_atoms": 0.333, "formation_energy_eV_per_atom": -0.973, "structure_is_by_analogy": true}, {"formula": "Zr3Rh4", "space_group": "R-3", "share_of_atoms": 0.292, "formation_energy_eV_per_atom": -0.875, "structure_is_from": "Alexandria"}], "energy_above_that_mixture_meV_per_atom": 80}, "notes_on_the_results": {"notes": ["No lower state came from starting with parallel or opposed spins."]}, "run_times": {"relaxation_and_ground_state": ["The learned potential PET-MAD, first guess at the structure, which DFT may not use (6 atoms): 16 s on 4 vCPUs (AMD EPYC).", "r²SCAN single point, 10 runs: from 6 s (6 atoms, 98 k-points, spin-polarised) to 20 s (12 atoms, 200 k-points, spin-polarised, light settings) on 4 vCPUs (AMD EPYC), summing to 1.8 min.", "r²SCAN single point, 2 runs (12 atoms, 200 k-points, spin-polarised, light settings): 9 to 11 s each on 16 vCPUs (AMD EPYC).", "r²SCAN relaxation (6 atoms, 500 k-points, 5 steps): 14 s on 4 vCPUs (AMD EPYC).", "r²SCAN single point with band energies (6 atoms, 8×8×8 k-mesh, bands at 247 k-points): 16 s on 4 vCPUs (AMD EPYC).", "Together these used 16 vCPU-minutes."]}}